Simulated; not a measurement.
{"formula": "CsPbBr3", "space_group": "Pnma", "property": "relaxed structure and ground state", "method": {"name": "revPBE", "program": "dft", "in_general": "The crystal is relaxed with density functional theory in a plane-wave PAW code, using revPBE, a GGA functional, with spin. DFT starts from a learned potential's guess (PET-MAD or PET-OMat) where that lies near the starting structure, and from the starting structure too where the guess goes far. A few collinear magnetic orders are tried wherever a moment survives, and the relaxation keeps the starting symmetry unless such an order lowers it. All this is at 0 K, for perfectly ordered crystals, without zero-point energy, spin–orbit coupling, a Hubbard U or long-range dispersion forces.", "caveats": ["Spin–orbit coupling, which is left out, may narrow this gap. In our tests on 186 insulators with lead, pooled over methods from PBE and r²SCAN to hybrids and G₀W₀, it took 0.3 eV off the gap in the median, and up to 1.4."]}, "structure": {"cell": {"a": 8.638, "b": 12.127, "c": 8.497}, "sites": [["Cs", "4c", 0.0453, 0.25, 0.4892], ["Pb", "4a", 0, 0, 0], ["Br", "4c", 0.486, 0.25, 0.5662], ["Br", "8d", 0.213, 0.5346, 0.7119]], "relaxed_in": "revPBE", "starting_structure": "a measured one from the Crystallography Open Database", "before_relaxation": {"space_group": "Pnma", "cell": {"a": 8.244, "b": 11.735, "c": 8.198}, "sites": [["Cs", "4c", 0.031, 0.25, 0.493], ["Pb", "4a", 0, 0, 0], ["Br", "4c", 0.4963, 0.25, 0.5455], ["Br", "8d", 0.2065, 0.5239, 0.7061]]}}, "values": {"volume_Å3_per_atom": 44.5, "density_g_per_cm3": 4.33, "formation_energy_eV_per_atom": -1.325, "band_gap_eV": 2.27, "least_direct_gap_eV": 2.27, "magnetic_order": "none"}, "measured": ["Measured at an unlisted temperature: a = 8.244 Å, b = 11.735 Å and c = 8.198 Å (Stoumpos et al., Crystal Growth & Design, 2013; COD 4510745). The relaxed volume is 12.2% larger. In the measured cell, the relaxed fractional coordinates put every atom within 0.19 Å of its measured place."], "notes_on_the_results": {"notes": ["Relaxed CsPbBr₃: space group Pnma, 20 atoms in the primitive cell, 44.50 Å³ per atom, 4.33 g/cm³", "Neighbours: Cs has 8 Br at 3.81 to 4.19 Å [2 more Br at 4.75 to 4.88 Å]. Pb has 6 Br at 3.09 Å [PbBr₆ octahedron]. Br1 has 2 Pb at 3.09 Å (158° apart) and 2 Cs at 3.81 and 3.86 Å. Br2 has 2 Pb at 3.09 Å (157° apart) and 3 Cs (1 at 3.84, 1 at 4.09 and 1 at 4.19 Å).", "DFT ends in this structure both from the starting structure and from a learned potential's guess.", "Formation energy: −1.325 eV per atom, from bcc Cs (space group Im-3m), fcc Pb (space group Fm-3m) and solid Br₂ (space group Cmce).", "Magnetism: no moments survive from a start with parallel spins.", "Band gap (revPBE): 2.27 eV, direct, at Γ. Spin–orbit coupling, which is left out, may narrow this gap. In our tests on 186 insulators with lead, pooled over methods from PBE and r²SCAN to hybrids and G₀W₀, it took 0.3 eV off the gap in the median, and up to 1.4."]}, "run_times": {"this_calculation": ["revPBE single point, 2 runs (20 atoms, 18 k-points, spin-polarised): 32 to 35 s each on 4 vCPUs (AMD EPYC).", "revPBE relaxation, 2 runs (20 atoms): 42 s (8 k-points, 7 steps) and 82 s (18 k-points, 10 steps) on 4 vCPUs (AMD EPYC).", "revPBE relaxation, 2 runs (20 atoms): 22 s (18 k-points, 8 steps) and 42 s (54 k-points, 3 steps) on 16 vCPUs.", "revPBE single point with band energies (20 atoms, 18 k-points, bands at 47 k-points): 12 s on 16 vCPUs (AMD EPYC).", "revPBE single point with band energies (20 atoms, 18 k-points, bands at 4 k-points): 13 s on 4 vCPUs (AMD EPYC).", "Together these used 34 vCPU-minutes."]}}